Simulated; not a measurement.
{"formula": "Na4PaNp3Se8", "space_group": "R-3m", "property": "Bader charges", "method": {"name": "r²SCAN+rVV10, with Bader's analysis of the density", "program": "our DFT code", "known_error": "In our tests on over 100 crystals, our DFT code's and VASP's mean charges of an element differed by 0.01 e in the median, and by about 0.3 e at most, in perchlorates, where our DFT code's match a calculation with all the electrons."}, "notes": ["A Bader charge is not an oxidation state: in a salt it's usually smaller, and in an alloy it also counts how the atoms share the space.", "Our own script averages the atoms' charges, and gives any maximum of the density on a bond between two like atoms of a non-metal or metalloid to those atoms.", "Electrons between the atoms, as in an electride, count as an atom's unless the density has a maximum there.", "The values leave out spin–orbit coupling.", "The remaining notes are on the crystal's structure and ground state.", "Few compounds of Pa have been made, so a missing competing phase is likelier than usual.", "A partly filled 5f shell has several states in r²SCAN, and a calculation can end in one that is up to 0.1 eV per atom above the lowest, with another gap and another ranking of the magnetic orders.", "The ground state's moments on protactinium and neptunium are the spins alone, without the orbital moments that spin–orbit coupling brings. The real moments on protactinium and neptunium, and their order, may be quite different, or they may vanish.", "r²SCAN+rVV10 can give a metal moments that are too large, or that the real one lacks, and can choose the wrong order."], "structure": {"cell": {"a": 8.37, "c": 20.739}, "sites": [["Na", "3a", 0, 0, 0], ["Na", "9e", 0.5, 0, 0], ["Pa", "3b", 0, 0, 0.5], ["Np", "9d", 0.5, 0, 0.5], ["Se", "6c", 0, 0, 0.2469], ["Se", "18h", 0.1642, 0.8358, 0.5801]], "relaxed_in": "r²SCAN+rVV10", "starting_structure": "a calculated one from the Alexandria database"}, "values": {"mean_charges_e": {"Na": 0.86, "Pa": 1.99, "Np": 1.72, "Se": -1.32}, "mean_basin_volumes_Å3": {"Na": 9.5, "Pa": 21.9, "Np": 22.2, "Se": 36.6}}, "ground_state": {"method": "r²SCAN+rVV10", "program": "our DFT code", "energy_above_hull_meV_per_atom": 14, "magnetic_order": "antiferromagnetic"}, "notes_on_the_results": {"notes": ["The remaining notes are on the crystal's structure and ground state.", "The ground state's Fermi level lies about 0.3 eV above a gap of about 0.6 eV, with 4 electrons between them for every 32 atoms. r²SCAN puts the filled 5f levels of protactinium and neptunium too high and the empty ones too low, which can close a gap.", "Spin–orbit coupling takes the ground state's density of states at the Fermi level from 0.33 to 0.44 per eV per atom."]}, "run_times": {"this_property": ["Our DFT code, r²SCAN+rVV10 single point with Bader charges, with its SCF unconverged (32 atoms, 256 k-points, spin-polarised): 17 min on 16 vCPUs (Intel Xeon).", "Our DFT code, r²SCAN+rVV10 single point with Bader charges (32 atoms, 256 k-points, spin-polarised): 43 min on 32 vCPUs (Intel Xeon).", "Together these used 28 vCPU-hours."]}}